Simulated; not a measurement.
{"formula": "CrFe2Rh5", "space_group": "Pbam", "property": "a calculation that gave no result", "of": {"calculation": "magnetocrystalline anisotropy", "settings": {"functional": "r2SCAN", "self-consistent": false}}, "method": {"name": "magnetocrystalline anisotropy, for the crystal as relaxed in r²SCAN", "program": "dft"}, "notes": ["The remaining notes are on the crystal's structure and ground state.", "r²SCAN puts the magnetic metals Cr, Fe and Co too low in energy beside many of their compounds, so one that has been made can seem unstable, most of all where that element is among its competing phases.", "r²SCAN can give a metal moments that are too large, or that the real one lacks, and can choose the wrong order."], "structure": {"cell": {"a": 5.3, "b": 10.593, "c": 3.829}, "sites": [["Cr", "2a", 0, 0, 0], ["Fe", "4h", 0.2326, 0.3717, 0.5], ["Rh", "2c", 0, 0.5, 0], ["Rh", "4g", 0.0189, 0.7538, 0], ["Rh", "4h", 0.2317, 0.1207, 0.5]], "relaxed_in": "r²SCAN", "starting_structure": "a calculated one from the Alexandria database"}, "ground_state": {"method": "r²SCAN", "program": "dft", "energy_above_hull_meV_per_atom": 55, "magnetic_order": "ferrimagnetic"}, "notes_on_the_results": {"notes": ["The anisotropy is not settled, since spin–orbit coupling cants the spins or mixes the levels too strongly for second variation to hold. Second variation gives K = 100.17 MJ/m³, which isn't given as a value. Spin–orbit coupling is added to the collinear state by second variation. In r²SCAN the spin moments within atomic spheres are Cr −2.88, Fe 3.32, Rh1 0.47, Rh2 0.48, Rh3 0.50 μB. The net spin moment gives μ₀M = 0.61 T. The magnetic atoms are taken to be those of Cr and Fe. The finest k-mesh has 1,728 points, with 123 empty bands and a smearing of 0.1 eV."]}, "run_times": {"this_calculation": ["r²SCAN single point with force-theorem magnetic anisotropy, 2 runs (16 atoms, 216 k-points, spin-polarised): 93 s and 7.2 min (1,728-point k-mesh for the non-self-consistent bands) on 16 vCPUs (Intel Xeon).", "pymatgen, Ewald sums of magnetic dipoles: 1 s on 4 vCPUs (AMD EPYC).", "Together these used 2.3 vCPU-hours."]}}